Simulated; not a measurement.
{"series": "SiHCl3* → SiHCl2* + Cl*, on the clean faces of conductors", "what_changes": "the face", "about": "These values are gathered from the members' own records, and the series may have further members that aren't given here. A pair of members is compared in the methods that have both. The methods disagree on it if two put it in opposite orders, each by more than any stated margin, and it's otherwise too close to tell if one is within that margin. Signs are counted likewise. A percentage is null where the mean size is within the margin. Agreement between methods doesn't show that they're right.", "quantities": [{"quantity": "the reaction's energy, in eV", "methods_and_checks": ["Plane-wave PAW DFT. rev-vdW-DF2 made the structures and vibrations, from starts that learned potentials proposed, and r²SCAN+rVV10, optB88-vdW and RPBE are single points on those structures. optB88-vdW is close kin to rev-vdW-DF2, so their agreement shows little, and RPBE has no dispersion, so it binds large fragments too weakly. A star marks what is adsorbed. Each fragment is alone in its cell on a clean face, where a film that grows is crowded and rough. Energies are electronic, with no zero-point energy unless they say so. Against 9 binding energies of H, O and small molecules on Ru, Rh and Ir, derived from measurements, the mean absolute error was 0.33 eV (29% of the mean size) in rev-vdW-DF2, 0.49 (43%) in r²SCAN+rVV10, 0.33 (29%) in optB88-vdW and 0.29 (25%) in RPBE. In rev-vdW-DF2, all of them were too strong. RPBE's error is mostly that of NH₃ and two alkanes, which it binds too weakly or not at all. In rev-vdW-DF2, 7 differences between them of over 0.2 eV (0.61 on average) were 25% off, and 100% had the right sign. So rev-vdW-DF2 missed our pass mark (0.2 eV and 25%, with differences under 50% off and 85% right in sign). Trends between faces are barely tested. No measured case had a halogen, a precursor or a large ligand, or was on Mo or a compound."], "members": [{"member": "C49-TiSi₂(021)", "note": "SiHCl3* is taken as it lands from the gas, with no full bond from its Si to the slab. A form with one may be much lower, and may be the one in which it lands on another face.", "rev-vdW-DF2": -1.27, "r²SCAN+rVV10": -1.36, "optB88-vdW": -1.14, "RPBE": -0.69}, {"member": "C54-TiSi₂(111)", "note": "SiHCl3* is taken as it lands from the gas, with no full bond from its Si to the slab. A form with one may be much lower, and may be the one in which it lands on another face. SiHCl3* has a pose 0.34 eV lower in rev-vdW-DF2 that counts as broken, though its Si–H distance is only 2.05 Å, so its energy depends on where a bond is taken to end.", "rev-vdW-DF2": -0.53, "r²SCAN+rVV10": -0.43, "optB88-vdW": -0.42}, {"member": "C54-TiSi₂(131)", "note": "SiHCl3* is taken as it lands from the gas, with no full bond from its Si to the slab. A form with one may be much lower, and may be the one in which it lands on another face.", "rev-vdW-DF2": -2.17, "r²SCAN+rVV10": -2.09, "optB88-vdW": -2.15, "RPBE": -1.89}, {"member": "CoSi(100)", "note": "SiHCl3* has a pose 0.54 eV lower in rev-vdW-DF2 that counts as broken, though its Si–H distance is only 1.91 Å, so its energy depends on where a bond is taken to end.", "r²SCAN+rVV10": -0.89, "optB88-vdW": -0.51, "RPBE": -0.68}, {"member": "CoSi₂(110)", "note": "SiHCl3* is taken as it lands from the gas, with no full bond from its Si to the slab. A form with one may be much lower, and may be the one in which it lands on another face.", "rev-vdW-DF2": -0.89, "r²SCAN+rVV10": -1.13, "optB88-vdW": -0.76, "RPBE": -0.6}, {"member": "CoSi₂(111)", "note": "SiHCl3* is taken as it lands from the gas, with no full bond from its Si to the slab. A form with one may be much lower, and may be the one in which it lands on another face.", "rev-vdW-DF2": -0.77, "r²SCAN+rVV10": -0.96, "optB88-vdW": -0.62, "RPBE": -0.36}, {"member": "CsCl-type RuSi(110)", "note": "SiHCl3* is taken as it lands from the gas, with no full bond from its Si to the slab. A form with one may be much lower, and may be the one in which it lands on another face.", "rev-vdW-DF2": -1.06, "r²SCAN+rVV10": -1.02, "optB88-vdW": -0.92, "RPBE": -0.87}, {"member": "Cu(111)", "note": "SiHCl3* is taken as it lands from the gas, with no full bond from its Si to the slab. A form with one may be much lower, and may be the one in which it lands on another face.", "rev-vdW-DF2": -0.55, "r²SCAN+rVV10": -0.94, "optB88-vdW": -0.4}, {"member": "HfSi(210)", "rev-vdW-DF2": -0.91, "r²SCAN+rVV10": -0.88, "optB88-vdW": -1.02, "RPBE": -0.94}, {"member": "Ir(111)", "note": "SiHCl3* is taken as it lands from the gas, with no full bond from its Si to the slab. A form with one may be much lower, and may be the one in which it lands on another face.", "rev-vdW-DF2": -1.39, "r²SCAN+rVV10": -1.64, "optB88-vdW": -1.21, "RPBE": -0.84}, {"member": "IrSi(011)", "note": "SiHCl3* is taken as it lands from the gas, with no full bond from its Si to the slab. A form with one may be much lower, and may be the one in which it lands on another face.", "rev-vdW-DF2": -1.78, "r²SCAN+rVV10": -2.07, "optB88-vdW": -1.59, "RPBE": -1.5}, {"member": "MnP-type RhSi(011)", "note": "SiHCl3* is taken as it lands from the gas, with no full bond from its Si to the slab. A form with one may be much lower, and may be the one in which it lands on another face.", "rev-vdW-DF2": -1.49, "r²SCAN+rVV10": -1.59, "optB88-vdW": -1.37, "RPBE": -1.2}, {"member": "Mo(110)", "note": "SiHCl3* is taken as it lands from the gas, with no full bond from its Si to the slab. A form with one may be much lower, and may be the one in which it lands on another face.", "rev-vdW-DF2": -2.84, "r²SCAN+rVV10": -3.0, "optB88-vdW": -2.72, "RPBE": -2.82}, {"member": "Mo(111)", "note": "SiHCl3* is taken as it lands from the gas, with no full bond from its Si to the slab. A form with one may be much lower, and may be the one in which it lands on another face.", "rev-vdW-DF2": -2.89, "r²SCAN+rVV10": -3.17, "optB88-vdW": -2.82, "RPBE": -2.65}, {"member": "Mo(321)", "note": "SiHCl3* is taken as it lands from the gas, with no full bond from its Si to the slab. A form with one may be much lower, and may be the one in which it lands on another face.", "rev-vdW-DF2": -3.59, "r²SCAN+rVV10": -3.91, "optB88-vdW": -3.41, "RPBE": -3.29}, {"member": "Mo₃Si(110)", "note": "SiHCl3* is taken as it lands from the gas, with no full bond from its Si to the slab. A form with one may be much lower, and may be the one in which it lands on another face.", "rev-vdW-DF2": -1.01, "r²SCAN+rVV10": -0.93, "optB88-vdW": -0.89, "RPBE": -0.76}, {"member": "Mo₅Si₃(110)", "note": "SiHCl3* is taken as it lands from the gas, with no full bond from its Si to the slab. A form with one may be much lower, and may be the one in which it lands on another face.", "rev-vdW-DF2": -2.0, "r²SCAN+rVV10": -2.05, "optB88-vdW": -1.91, "RPBE": -1.6}, {"member": "NbSi₂(10-12)", "note": "SiHCl3* is taken as it lands from the gas, with no full bond from its Si to the slab. A form with one may be much lower, and may be the one in which it lands on another face.", "rev-vdW-DF2": -1.12, "r²SCAN+rVV10": -1.18, "optB88-vdW": -0.98, "RPBE": -0.65}, {"member": "Ni(111)", "note": "SiHCl3* is taken as it lands from the gas, with no full bond from its Si to the slab. A form with one may be much lower, and may be the one in which it lands on another face.", "rev-vdW-DF2": -1.48, "r²SCAN+rVV10": -1.86, "optB88-vdW": -1.29, "RPBE": -0.78}, {"member": "NiSi(010)", "rev-vdW-DF2": -0.59, "r²SCAN+rVV10": -0.68, "RPBE": -0.5}, {"member": "NiSi(111)", "note": "SiHCl3* is taken as it lands from the gas, with no full bond from its Si to the slab. A form with one may be much lower, and may be the one in which it lands on another face.", "rev-vdW-DF2": -1.39, "r²SCAN+rVV10": -1.56, "optB88-vdW": -1.38, "RPBE": -1.21}, {"member": "NiSi₂(111)", "note": "SiHCl3* is taken as it lands from the gas, with no full bond from its Si to the slab. A form with one may be much lower, and may be the one in which it lands on another face.", "rev-vdW-DF2": -0.91, "r²SCAN+rVV10": -1.03, "optB88-vdW": -0.9, "RPBE": -0.74}, {"member": "PtSi(011)", "note": "SiHCl3* is taken as it lands from the gas, with no full bond from its Si to the slab. A form with one may be much lower, and may be the one in which it lands on another face.", "rev-vdW-DF2": -1.38, "r²SCAN+rVV10": -1.63, "optB88-vdW": -1.32, "RPBE": -1.29}, {"member": "Rh(100)", "note": "SiHCl3* is taken as it lands from the gas, with no full bond from its Si to the slab. A form with one may be much lower, and may be the one in which it lands on another face.", "rev-vdW-DF2": -2.07, "r²SCAN+rVV10": -2.35, "optB88-vdW": -1.89, "RPBE": -1.64}, {"member": "Rh(111)", "note": "SiHCl3* is taken as it lands from the gas, with no full bond from its Si to the slab. A form with one may be much lower, and may be the one in which it lands on another face.", "rev-vdW-DF2": -1.72, "r²SCAN+rVV10": -1.96, "optB88-vdW": -1.54, "RPBE": -1.22}, {"member": "Rh(211)", "note": "SiHCl3* is taken as it lands from the gas, with no full bond from its Si to the slab. A form with one may be much lower, and may be the one in which it lands on another face.", "rev-vdW-DF2": -1.92, "r²SCAN+rVV10": -2.15, "optB88-vdW": -1.79, "RPBE": -1.77}, {"member": "Ru(0001)", "note": "SiHCl3* is taken as it lands from the gas, with no full bond from its Si to the slab. A form with one may be much lower, and may be the one in which it lands on another face.", "rev-vdW-DF2": -2.79, "r²SCAN+rVV10": -2.99, "optB88-vdW": -2.57, "RPBE": -2.73}, {"member": "TaSi₂(10-12)", "note": "SiHCl3* is taken as it lands from the gas, with no full bond from its Si to the slab. A form with one may be much lower, and may be the one in which it lands on another face.", "rev-vdW-DF2": -0.98, "r²SCAN+rVV10": -1.08, "optB88-vdW": -0.84, "RPBE": -0.5}, {"member": "TiSi(210)", "rev-vdW-DF2": -0.63, "r²SCAN+rVV10": -0.57, "optB88-vdW": -0.73, "RPBE": -0.63}, {"member": "Ti₅Si₃(0001)", "note": "SiHCl3* has no spin in r²SCAN+rVV10, which would make the slab a stronger magnet. Its energy includes rev-vdW-DF2's change with spin less the clean slab's, of -0.01 eV. SiHCl3* had the program's warning on its electronic state: unconfirmed state. Cl* has no spin in r²SCAN+rVV10, which would make the slab a stronger magnet. Its energy includes rev-vdW-DF2's change with spin less the clean slab's, of -0.03 eV. Cl* had the program's warning on its electronic state: unconfirmed state. SiHCl2* has no spin in r²SCAN+rVV10, which would make the slab a stronger magnet. Its energy includes rev-vdW-DF2's change with spin less the clean slab's, of -0.01 eV. SiHCl2* had the program's warning on its electronic state: unconfirmed state.", "rev-vdW-DF2": -1.95, "r²SCAN+rVV10": -2.05, "optB88-vdW": -1.89, "RPBE": -1.64}, {"member": "W(110)", "note": "SiHCl3* is taken as it lands from the gas, with no full bond from its Si to the slab. A form with one may be much lower, and may be the one in which it lands on another face.", "rev-vdW-DF2": -2.84, "r²SCAN+rVV10": -3.08, "optB88-vdW": -2.68, "RPBE": -2.8}, {"member": "ZrSi₂(021)", "note": "SiHCl3* is taken as it lands from the gas, with no full bond from its Si to the slab. A form with one may be much lower, and may be the one in which it lands on another face.", "rev-vdW-DF2": -1.59, "r²SCAN+rVV10": -1.7, "optB88-vdW": -1.49, "RPBE": -1.22}, {"member": "hexagonal MoSi₂(10-11)", "note": "SiHCl3* is taken as it lands from the gas, with no full bond from its Si to the slab. A form with one may be much lower, and may be the one in which it lands on another face.", "rev-vdW-DF2": -0.79, "r²SCAN+rVV10": -0.85, "RPBE": -0.23}, {"member": "tetragonal MoSi₂(110)", "rev-vdW-DF2": -0.27, "optB88-vdW": -0.31}, {"member": "tetragonal MoSi₂(112)", "note": "SiHCl3* is taken as it lands from the gas, with no full bond from its Si to the slab. A form with one may be much lower, and may be the one in which it lands on another face.", "rev-vdW-DF2": -1.3, "r²SCAN+rVV10": -1.4, "optB88-vdW": -1.29, "RPBE": -1.25}, {"member": "tetragonal WSi₂(112)", "note": "SiHCl3* is taken as it lands from the gas, with no full bond from its Si to the slab. A form with one may be much lower, and may be the one in which it lands on another face.", "rev-vdW-DF2": -1.37, "r²SCAN+rVV10": -1.5, "optB88-vdW": -1.35, "RPBE": -1.32}, {"member": "δ-Ni₂Si(100)", "rev-vdW-DF2": -0.68, "r²SCAN+rVV10": -0.83, "optB88-vdW": -0.53}]}, {"quantity": "the barrier, as the rise from the reactants to the highest of them, the top and the products, in eV"}]}